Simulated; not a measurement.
{"formula": "C20H20Cl2N2O4", "space_group": "P-1", "property": "effective masses", "method": {"name": "r²SCAN+rVV10 without spin–orbit coupling or phonons, as the bare bands' conductivity masses, averaged over each edge's carriers at 300 K", "program": "The DFT code and BoltzTraP2 26.3.1"}, "notes": ["A carrier's mass is the harmonic mean over directions.", "The distance to the next band is the least at one k-point, among the states within 0.1 eV of the edge.", "A density-of-states mass gives the effective density of states at 300 K, and can lie under the conductivity mass where a band isn't parabolic.", "Values are capped at 50 mₑ. A heavier mass is only rough, and the interpolation's noise can make it far too light.", "Coordinates of k are in the reciprocal axes of the conventional cell."], "caution": "The crystal's structure or ground state is in some doubt; see the notes after the results.", "structure": {"cell": {"a": 7.494, "b": 8.156, "c": 8.354, "alpha": 66.09, "beta": 80.16, "gamma": 87.01}, "sites": [["C", "2i", 0.0193, 0.2424, 0.0099], ["C", "2i", 0.0764, 0.2613, 0.8228], ["C", "2i", 0.0741, 0.7999, 0.6405], ["C", "2i", 0.1455, 0.2736, 0.1004], ["C", "2i", 0.1563, 0.8089, 0.8995], ["C", "2i", 0.2047, 0.8305, 0.7233], ["C", "2i", 0.3357, 0.3319, 0.0176], ["C", "2i", 0.3788, 0.5411, 0.3701], ["C", "2i", 0.4237, 0.3463, 0.4861], ["C", "2i", 0.4555, 0.6812, 0.396], ["H", "2i", 0.0335, 0.7795, 0.2236], ["H", "2i", 0.0979, 0.8151, 0.5037], ["H", "2i", 0.1132, 0.4007, 0.7339], ["H", "2i", 0.1956, 0.1813, 0.8113], ["H", "2i", 0.194, 0.2682, 0.338], ["H", "2i", 0.2557, 0.8315, 0.9691], ["H", "2i", 0.3381, 0.4634, 0.907], ["H", "2i", 0.3396, 0.8748, 0.6503], ["H", "2i", 0.4021, 0.2398, 0.9619], ["H", "2i", 0.4121, 0.3418, 0.1129], ["O", "2i", 0.2797, 0.561, 0.2597], ["O", "2i", 0.347, 0.2246, 0.4664], ["N", "2i", 0.0942, 0.2503, 0.2703], ["Cl", "2i", 0.4093, 0.9015, 0.2602]], "relaxed_in": "r²SCAN+rVV10", "starting_structure": "a measured one from the Crystallography Open Database"}, "values": {"electron_mass_mₑ": 48, "electron_masses_by_direction_mₑ": {"at 12° from c": 30, "at 19° from a": 43, "at 22° from the normal to the ac plane": "over 50"}, "electron_density_of_states_mass_mₑ": 17, "effective_density_of_conduction_states_at_300_K_per_cm3": 1.8e+21, "conduction_bottom_at": "zone-boundary point k = (0, 0.5, 0.5)", "distance_to_the_next_conduction_band_eV": 0.53, "hole_mass_mₑ": 6.0, "hole_masses_by_direction_mₑ": {"at 15° from the normal to the ac plane": 2.6, "at 15° from c": 8.2, "normal to the bc plane": "over 50"}, "hole_density_of_states_mass_mₑ": 7.5, "effective_density_of_valence_states_at_300_K_per_cm3": 5.2e+20, "valence_top_at": "zone-boundary point k = (0, 0.5, 0)", "distance_to_the_next_valence_band_eV": 0.65}, "ground_state": {"method": "r²SCAN+rVV10", "program": "dft", "energy_above_hull_meV_per_atom": 246, "magnetic_order": "none"}, "notes_on_the_results": {"notes": ["The conduction band comes within 0.02 eV of its bottom at the zone-boundary point k = (0.5, −0.5, 0) too.", "Electrons, whose edge lies at the zone-boundary point k = (0, 0.5, 0.5): 30.2 mₑ at 12° from c, 43.4 at 19° from a and 170 at 22° from the normal to the ac plane, with a harmonic mean of 48.4. Their band comes within 0.02 eV of that edge at the zone-boundary point k = (0.5, −0.5, 0), where the gap counts as direct. Their density-of-states mass, with all bands and valleys, is 17.4 mₑ. At the edge's own wavevector, the next band lies 0.62 eV higher. Among the states within 0.1 eV of the edge, that vertical distance falls to about 0.53 eV.", "The valence band comes within 0.02 eV of its top at the zone-boundary point k = (0.5, −0.5, 0) too.", "Holes, whose edge lies at the zone-boundary point k = (0, 0.5, 0): 2.64 mₑ at 15° from the normal to the ac plane, 8.16 at 15° from c and 620 normal to the bc plane, with a harmonic mean of 5.96. Their band comes within 0.02 eV of that edge at the zone-boundary point k = (0.5, −0.5, 0), where the gap counts as direct. Their density-of-states mass, with all bands and valleys, is 7.54 mₑ. At the edge's own wavevector, the next band lies 0.75 eV lower. Among the states within 0.1 eV of the edge, that vertical distance falls to about 0.65 eV.", "The remaining notes are on the crystal's structure and ground state.", "In our tests on crystals of molecules, so narrow a gap in r²SCAN+rVV10 was typically 25 to 40% narrower than HSE06's, which may itself be too narrow."], "on_the_method": {"known_error": "We have no test on crystals of molecules or on bands as narrow as its electrons' and holes', whose masses depend strongly on the functional, and whose real carriers often hop as small polarons."}}, "run_times": {"this_property": ["r²SCAN+rVV10 single point with band energies, 4 runs (48 atoms, 3×3×3 k-mesh): from 21 s (bands at 61 k-points) to 46 s (bands at 320 k-points) on 16 vCPUs (Intel Xeon), summing to 2.3 min.", "BoltzTraP2, band interpolation and Boltzmann transport (48 atoms, 2 bands, 324 irreducible k-points): 3 s on 4 vCPUs (AMD EPYC).", "Together these used 36 vCPU-minutes."]}}